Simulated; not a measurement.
{"formula": "C16H6O8Zn2", "space_group": "C2/c", "property": "band gap", "method": {"name": "HSE06, without phonons or spin–orbit coupling, but for the values that name the coupling", "program": "dft", "known_error": "In our tests on 150 semiconductors to which it gave 1 to 4 eV, HSE06 missed the measured gap by 0.3 eV on average, and was up to about 1 eV too narrow in ionic ones."}, "notes": ["HSE06's band edges were sought on its k-mesh, at points where the ground state's bands lie at or near their edges, and where its own levels pointed to a narrower gap. So a place that symmetry doesn't fix is usually taken from those bands, and is only rough.", "Coordinates of k are in the reciprocal axes of the conventional cell."], "structure": {"cell": {"a": 12.025, "b": 14.711, "c": 8.673, "beta": 107.58}, "sites": [["Zn", "8f", 0.1385, 0.0391, 0.3961], ["H", "8f", 0.146, 0.2286, 0.9645], ["H", "8f", 0.1487, 0.3973, 0.9616], ["H", "8f", 0.1862, 0.3101, 0.3112], ["C", "4e", 0, 0.1987, 0.25], ["C", "4e", 0, 0.2994, 0.25], ["C", "4e", 0, 0.4909, 0.25], ["C", "4e", 0, 0.5912, 0.25], ["C", "4e", 0, 0.7818, 0.25], ["C", "4e", 0, 0.8829, 0.25], ["C", "8f", 0.083, 0.2662, 0.8699], ["C", "8f", 0.0842, 0.3603, 0.8682], ["C", "8f", 0.1037, 0.4412, 0.2747], ["C", "8f", 0.1045, 0.3469, 0.285], ["C", "8f", 0.2145, 0.4822, 0.2643], ["O", "8f", 0.0626, 0.0775, 0.8757], ["O", "8f", 0.0939, 0.16, 0.327], ["O", "8f", 0.1884, 0.0368, 0.6343], ["O", "8f", 0.2074, 0.4725, 0.6381]], "relaxed_in": "r²SCAN+rVV10", "starting_structure": "a measured one from the Crystallography Open Database"}, "values": {"band_gap_eV": 3.97, "gap_type": "indirect, but nearly direct", "valence_top_at": "Γ", "conduction_bottom_at": "near k = (0.73, 0, −0.27)", "least_direct_gap_eV": 4.0, "least_direct_gap_at": "Γ", "band_gap_with_spin_orbit_eV": 3.97}, "ground_state": {"method": "r²SCAN+rVV10", "program": "dft", "energy_above_hull_meV_per_atom": 199, "band_gap_eV": 3.23, "magnetic_order": "none"}, "notes_on_the_results": {"notes": ["Spin–orbit coupling doesn't change the gap in r²SCAN on this structure, and so is taken not to change HSE06's."]}, "run_times": {"this_property": ["HSE06 single point with band energies (64 atoms, 12 k-points, bands at 4 k-points): 37 s on 32 vCPUs (AMD EPYC).", "r²SCAN single point, 2 runs (64 atoms): 9 s (12 k-points) and 20 s (60 k-points) on 16 vCPUs (AMD EPYC).", "r²SCAN single point with band energies, 2 runs (64 atoms, 12 k-points): 11 s (bands at 15 k-points) and 25 s (bands at 45 k-points) on 16 vCPUs (AMD EPYC).", "r²SCAN+SOC single point with band energies (64 atoms, 12 k-points, with a search for the band edges over many further k-points): 27 s on 16 vCPUs (AMD EPYC).", "Together these used 44 vCPU-minutes.", "Of these, the runs added for a study of the band edges with spin–orbit coupling (methods run: r²SCAN, r²SCAN+SOC) used 25 vCPU-minutes.", "A calculation may also rest on runs that weren't added for it."]}}